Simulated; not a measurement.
{"formula": "PdPt7Cu4", "space_group": "P-3m1", "property": "magnetic ground state among collinear orders", "method": {"name": "r²SCAN", "program": "dft", "known_error": "On metals with no moment on V to Ni or in an f shell in our tests, it told rightly whether a magnet has a net moment or is an antiferromagnet in 4 of 7, gave moments to 7 of 18 that have no magnetic order, and made weak magnets' moments several times too large. Its competing phases and elements may have used any of our builds. Put on one zero, their energies agreed within 0.13 meV per atom in nine of ten, but about one magnetic run in fifty ended in another state."}, "notes": ["The moments are spins alone, and a site's is that within a sphere whose radius is about 0.4 of its atom's shortest bond.", "A label such as Pt3 counts that element's sites, in the structure's order.", "The values with spin–orbit coupling rest on a further run, with no atom moved and the spins started along c. All the others leave it out."], "caution": "Some of these results are doubtful; see the notes after them.", "values": {"magnetic_order": "ferromagnetic", "kind_of_order_is_decided_in_this_method": false, "net_moment_μB_per_formula_unit": 0.6, "magnetisation_T": 0.041, "site_moments_μB": {"Pd": 0.33, "Pt3": 0.09}, "spin_polarisation_at_fermi_level_percent": -9, "with_spin_orbit": {"sizes_of_spin_moments_μB": {"Pd": 0.23}, "net_spin_moment_μB_per_formula_unit": 0.36}, "without_it_on_the_same_k_points": {"sizes_of_spin_moments_μB": {"Pd": 0.31}, "net_spin_moment_μB_per_formula_unit": 0.54}, "list_of_orders": [{"order": "spins opposed in all of the Pd–Pd pairs at 26.31 Å", "energy_meV_per_magnetic_atom": -0.1}, {"order": "parallel spins", "energy_meV_per_magnetic_atom": 0}, {"order": "no moments", "energy_meV_per_magnetic_atom": 4.6}]}, "structure": {"cell": {"a": 2.725, "c": 26.423}, "sites": [["Pd", "1a", 0, 0, 0], ["Pt", "1b", 0, 0, 0.5], ["Pt", "2c", 0, 0, 0.2482], ["Pt", "2d", "1/3", "2/3", 0.0888], ["Pt", "2d", "1/3", "2/3", 0.34], ["Cu", "2d", "1/3", "2/3", 0.5804], ["Cu", "2d", "1/3", "2/3", 0.8315]], "relaxed_in": "r²SCAN", "starting_structure": "a calculated one from the Alexandria database"}, "ground_state": {"method": "r²SCAN", "program": "dft", "energy_above_hull_meV_per_atom": 19}, "notes_on_the_results": {"notes": ["By their coarse meshes of k-points, the list's energies can be several meV off.", "The polarisation is averaged over about 0.1 eV, and is negative since it favours the minority spin.", "The magnetic order is undecided, since the lowest states are too close to rank with confidence. One of them has opposed spins and no net moment, and the values are for another. DFT often gives a metal weak moments that the real one lacks, so this one's may not be real.", "No state is clearly lower than this one, of those found from eight collinear starts. The list's distances and energies, per Pd, are from rougher runs with fewer k-points, on the structure relaxed from parallel spins. With the two compared states relaxed and with the full k-points, the best other state lies 0.1 meV per Pd lower. That is so slight that parallel spins are shown by convention."]}}